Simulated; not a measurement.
{"formula": "Sc2SiO5", "space_group": "I4_1/amd", "property": "relaxed structure and formation energy", "method": {"name": "r²SCAN", "program": "dft", "known_error": "On oxides and halides in our tests, it missed measured formation enthalpies by 0.07 eV per atom and volumes by 1% on average. Its competing phases and elements may have used one too. Put on one zero, their energies agreed within 0.13 meV per atom in nine of ten, but about one magnetic run in fifty ended in another state."}, "notes": ["A learned potential took the relaxation's first steps, and DFT finished it. No distortion of lower symmetry was looked for, except any that an order of spins or orbitals brings, so the crystal may be unstable against one.", "The hull is built from a list of measured and predicted phases of these elements, in the same method. Most of those were relaxed by a learned potential and then loosely by DFT, which in a few left the potential's cell as it was.", "In our tests the cohesive energies of 22 transition metals missed by 0.4 eV per atom on average, and a compound carries its elements' errors in proportion.", "A label such as O1 counts that element's sites, in the structure's order.", "The formation energy is relative to hcp Sc (ferromagnetic in r²SCAN, unlike the real metal; the moments lower that metal by about 40 meV per Sc atom), diamond Si and O₂ molecules.", "The gap in r²SCAN is typically 20 to 30% too narrow, by our tests."], "structure": {"origin_choice": 2, "cell": {"a": 5.586, "c": 12.716}, "sites": [["Sc", "8c", 0, 0, 0], ["Si", "4b", 0, 0.25, 0.375], ["O", "4a", 0, 0.75, 0.125], ["O", "16h", 0, 0.0025, 0.3062]], "relaxed_in": "r²SCAN", "before_relaxation": {"source": "a calculated one from the Alexandria database", "space_group": "I4_1/amd", "origin_choice": 2, "cell": {"a": 5.631, "c": 12.837}, "sites": [["Sc", "8c", 0, 0, 0], ["Si", "4b", 0, 0.25, 0.375], ["O", "4a", 0, 0.75, 0.125], ["O", "16h", 0, 0.0021, 0.3062]]}}, "values": {"formation_energy_eV_per_atom": -3.506, "energy_above_hull_meV_per_atom": 65, "cohesive_energy_eV_per_atom": 6.87, "band_gap_eV": 3.23, "gap_is_direct": false, "least_direct_gap_eV": 3.33, "density_g_per_cm3": 3.32, "volume_Å3_per_atom": 12.4, "magnetic_order": "none", "dimensions_of_bonding": 3, "is_polar": false, "nearest_neighbours_Å": {"Si–O": 1.64, "Sc–O": 2.11}, "neighbours": {"Sc": "6 O (4 at 2.11 and 2 at 2.12 Å) [ScO₆ octahedron, angles 79 to 101°]", "Si": "4 O at 1.64 Å [SiO₄ tetrahedron, angles 107 to 115°]", "O1": "4 Sc at 2.12 Å", "O2": "1 Si at 1.64 Å and 2 Sc at 2.11 Å"}, "shortest_distances_of_other_pairs_Å": {"Sc–Sc": 2.79, "Sc–Si": 3.5}, "lowest_mixture_of_other_formulas": [{"formula": "Sc2Si2O7", "space_group": "C2/m", "share_of_atoms": 0.688, "formation_energy_eV_per_atom": -3.441, "structure_is_from": "the Materials Project"}, {"formula": "Sc2O3", "space_group": "Ia-3", "share_of_atoms": 0.312, "formation_energy_eV_per_atom": -3.857, "structure_is_from": "the Materials Project"}], "energy_above_that_mixture_meV_per_atom": 65}, "measured": ["Measured on Sc2SiO5 (C2/c): density 3.49 g/cm³.", "Measured on Sc2SiO5 (monoclinic C2/c): density 3.52 g/cm³ (single crystal)."], "notes_on_the_results": {"notes": ["Through its 6 O, Sc shares faces with 2 Sc, and corners with 4 Sc (Sc–O–Sc 124°) and 4 Si. Through its 4 O, Si shares corners with 8 Sc.", "Another structure of this formula, one from the Materials Project in space group C2/c, lies 49 meV per atom below the crystal. That structure has a formation energy of −3.556 eV per atom and 11.7 Å³ per atom, and is listed with 32 atoms in its primitive cell. On its own mesh of k-points, that structure's gap is 5.1 eV in r²SCAN.", "No moments survive from a start with parallel spins.", "The band gap is indirect, from the zone-boundary point k = (0, 0, 1) to Γ. The least direct gap lies at Γ. Here k is in the reciprocal axes of the conventional cell."]}, "run_times": {"relaxation_and_ground_state": ["The learned potential PET-MAD, first guess at the structure, which DFT may not use (16 atoms): 13 s on 4 vCPUs (Intel Xeon).", "r²SCAN single point, 2 runs (16 atoms): 8 s (75 k-points, spin-polarised) and 11 s (200 k-points) on 4 vCPUs (AMD EPYC).", "r²SCAN relaxation (16 atoms, 75 k-points, 5 steps): 11 s on 4 vCPUs (AMD EPYC).", "r²SCAN single point with band energies, 2 runs (16 atoms, 75 k-points): 6 s (bands at 6 k-points) and 13 s (bands at 34 k-points) on 4 vCPUs (AMD EPYC).", "Together these used 4.1 vCPU-minutes."]}}